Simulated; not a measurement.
{"formula": "Rb3(B12H12)At", "space_group": "R-3m", "property": "band gap", "method": {"name": "HSE06, without phonons or spin–orbit coupling, but for the values that name the coupling", "program": "dft", "known_error": "We have no test against measurement on compounds of At, and in our tests on ten ionic halides to which it gave 4 to 6 eV, HSE06 was 1.1 to 2.6 eV narrower than the measured band gap."}, "notes": ["The change that spin–orbit coupling makes to the gap is from HSE06 made self-consistent with it.", "The remaining notes are on the crystal's structure and ground state.", "Nearly all the compounds of At from which the hull is built are copies of like elements' compounds, so a missing competing phase is likelier than usual.", "Spin–orbit coupling, left out unless a result names it, is strong in At. In our r²SCAN tests it raised four astatides' formation energies by 0.2 eV per At atom, lowered KAtF₄'s by as much, and narrowed the astatides' gaps by up to 0.9 eV."], "values": {"band_gap_eV": 5.25, "gap_type": "direct", "valence_top_at": "Γ", "conduction_bottom_at": "Γ", "least_direct_gap_eV": 5.25, "band_gap_with_spin_orbit_eV": 4.51, "least_direct_gap_with_spin_orbit_eV": 4.51}, "structure": {"cell": {"a": 10.507, "c": 11.559}, "sites": [["Rb", "9d", 0.5, 0, 0.5], ["B", "18h", 0.0563, 0.9437, 0.3837], ["B", "18h", 0.0912, 0.9088, 0.5275], ["H", "18h", 0.0964, 0.9036, 0.3015], ["H", "18h", 0.1559, 0.8441, 0.5478], ["At", "3a", 0, 0, 0]], "relaxed_in": "r²SCAN", "starting_structure": "a guess, made by putting other elements into another crystal's structure, with its cell estimated from like compounds, by learned potentials and a fit to DFT's volumes"}, "ground_state": {"method": "r²SCAN", "program": "dft", "energy_above_hull_meV_per_atom": 6, "band_gap_eV": 4.74, "band_gap_with_spin_orbit_eV": 4.04, "magnetic_order": "none"}, "run_times": {"this_property": ["HSE06 single point with band energies (28 atoms, 3×3×3 k-mesh, bands at 4 k-points): 31 s on 16 vCPUs (AMD EPYC).", "HSE06 single point (28 atoms, 3×3×3 k-mesh): 14 s on 16 vCPUs (AMD EPYC).", "HSE06+SOC single point (28 atoms, 3×3×3 k-mesh): 3.9 min on 16 vCPUs (AMD EPYC).", "Together these used 74 vCPU-minutes."]}}